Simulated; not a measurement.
{"formula": "K3NaMo2O8", "space_group": "C2/c", "property": "orbital make-up of the electronic states", "method": {"name": "r²SCAN, with Löwdin's projections of the states", "program": "our DFT code", "known_error": "In our tests on 61 crystals, our DFT code and VASP agreed within 0.05 eV on a centre and 1 point on a share nine times in ten, but another choice of orbitals often changes a share by 10 to 60% of itself, and typically moves a centre by 0.1 eV, or by 0.3 for an early metal's d and 0.7 for a metal's p."}, "notes": ["Our DFT code projects the states on free atoms' orbitals, made orthogonal by Löwdin's method, and our own script averages over energy, so counts and shares are approximate.", "A shell's centre is the mean energy of the middle 80% of its filled states, over all its element's atoms, and its marks are the means around their 10% and 90% points. Its count includes its share of the bonds, so a formally empty shell has one too.", "What a shell has below the lowest energy that is counted, as in the 2s bands of N, O and F, is left out, so its count can be short.", "Energies are from the valence-band top, and states are counted down to −12 eV, or −17 for K 3p. A shell may have gaps between its marks, so its centre is a mean and needn't be a level. Weight in a distant band can pull a mark far out, and the centre too.", "The shares of the highest filled and the lowest empty state are means over any states that are degenerate with them. Those within 0.3 eV can differ, since a flatter band nearby can outweigh that state.", "The rest of the states lies in shells that aren't named, such as most elements' outer s, or in no orbital, as between the atoms. Most metals' empty p shells aren't projected on, so their neighbours' counts and shares take in part of that weight.", "The remaining notes are on the crystal's structure and ground state.", "In a wide-gap oxide of Ti, V, Nb, Ta, Mo or W, the gap in r²SCAN is typically 0 to 15% below the measured edge of absorption, by our tests."], "structure": {"cell": {"a": 10.372, "b": 6.02, "c": 15.19, "beta": 89.42}, "sites": [["K", "4e", 0, 0.0665, 0.25], ["K", "8f", 0.1733, 0.473, 0.5844], ["Na", "4a", 0, 0, 0], ["Mo", "8f", 0.1611, 0.4754, 0.8612], ["O", "8f", 0.0733, 0.2259, 0.8764], ["O", "8f", 0.079, 0.3109, 0.4196], ["O", "8f", 0.1751, 0.4425, 0.2503], ["O", "8f", 0.1861, 0.0511, 0.0886]], "relaxed_in": "r²SCAN", "starting_structure": "a measured one from the Crystallography Open Database"}, "values": {"filled_shells": {"K 3p": {"electrons_per_atom": 6.0, "centre_eV": -10.91, "lower_mark_eV": -11.1, "upper_mark_eV": -10.7}, "Mo 4d": {"electrons_per_atom": 3.5, "centre_eV": -3.04, "lower_mark_eV": -3.4, "upper_mark_eV": -2.8}, "O 2p": {"electrons_per_atom": 4.9, "centre_eV": -1.32, "lower_mark_eV": -3.2, "upper_mark_eV": -0.2}}, "shares_within_0.3_eV_of_the_valence_band_top_percent": {"O 2p": 98, "the rest": 2}, "shares_within_0.3_eV_of_the_conduction_band_bottom_percent": {"Mo 4d": 54, "O 2p": 37, "the rest": 9}, "shares_of_the_highest_filled_state_percent": {"O 2p": 98, "the rest": 2}, "shares_of_the_lowest_empty_state_percent": {"Mo 4d": 53, "O 2p": 33, "the rest": 14}}, "ground_state": {"method": "r²SCAN", "program": "our DFT code", "energy_above_hull_meV_per_atom": 1, "magnetic_order": "none"}, "notes_on_the_results": {"notes": ["The highest energy at which K 3p holds most of the states is −10.63 eV, and the next band begins 7.05 eV above that."]}, "run_times": {"this_property": ["Our DFT code, r²SCAN single point with density of states (28 atoms, 75 k-points, 484-point k-mesh for the density of states): 63 s on 16 vCPUs (AMD EPYC)."]}}